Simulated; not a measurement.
{"formula": "ZnSiAsP", "space_group": "Cc", "property": "point defect", "of": {"defect": "C on As's site"}, "method": {"name": "r²SCAN supercell at one k-point, searched from several starting structures in PBEsol, corrected for its size, and set against HSE06's band edges", "program": "VASP 6.6.1, with our DFT code for the band edges and the permittivity, and pydefect 0.10.1 for the correction", "known_error": "Twenty-four acceptors' levels were 0.26 eV from measured ones on average, and mostly too deep; formation energies were 0.5 eV off for Schottky and Frenkel pairs, nearly all in halides, and a like calculation of neutral oxygen vacancies was 0.8 eV off."}, "notes": ["Charges from +1 to −1 were calculated, in a supercell of 48 atoms whose images lie 10.2 Å apart. There, at one mean-value k-point, away from Γ, VASP relaxed eight defect structures with PBEsol, and then, with r²SCAN, the best at each charge that the defect held. A relaxation stops, often at its first step in the second functional, once it is predicted to gain under 4 meV more in the first or 8 meV in the second, and that gain is counted. One that runs out of steps may have up to 50 meV left. The size correction (after Kumagai and Oba) uses a static permittivity of 11.8 to 12.0 by axis.", "Only the nearest neighbours are listed, so longer bonds may be left out.", "The remaining notes are on the crystal's structure and ground state.", "The gap in r²SCAN is typically 20 to 30% too narrow, by our tests."], "caution": "Some of these results are doubtful; see the notes after them.", "structure": {"cell": {"a": 7.771, "b": 7.766, "c": 6.576, "beta": 125.75}, "sites": [["Zn", "4a", 0, 0.1338, 0], ["Si", "4a", 0.0137, 0.3803, 0.4998], ["As", "4a", 0.1403, 0.1307, 0.7499], ["P", "4a", 0.1256, 0.3842, 0.2502]], "relaxed_in": "r²SCAN", "starting_structure": "a calculated one from the Open Quantum Materials Database"}, "values": {"stable_charges": null, "transition_levels": null, "formation_energy_with_fermi_level_at_valence_band_top_eV": null, "formation_energy_with_fermi_level_in_mid_gap_eV": null}, "ground_state": {"method": "r²SCAN", "program": "our DFT code", "energy_above_hull_meV_per_atom": 4, "magnetic_order": "none"}, "notes_on_the_results": {"notes": ["The band edges are HSE06's, by our DFT code, 1.8 eV apart. Aligned by the mean electrostatic potential, HSE06's valence-band top lies 0.27 eV below r²SCAN's, and its conduction-band bottom 0.11 eV above r²SCAN's, whose gap is 1.43 eV with the supercell's settings. Unless it is said below, a deep level stays put while those edges move, so its depth changes by that edge's shift.", "The defect's levels aren't settled, since at a charge of +1 the whole cell rearranged. Started from the same rearrangement, the perfect supercell gains nothing that matters in PBEsol, so the rearrangement is the defect's own, and reaches too far for this cell.", "The study goes on without counting those runs of the defect, so none of the numbers below is settled. That leaves no calculated state at a charge of +1, though one there may be stable. It may lie far lower, so any formation energy below may be far too high, and any charge beyond those that were calculated is a guess. As the Fermi level rises through the gap, the defect's charge goes from 0 to −1. (0/−1) is shallow: no deeper state of its hole was found, and a hydrogen-like model with a calculated band mass of 0.34 free-electron masses binds it by roughly 0.032 eV.", "At a charge of −1, it has 2 Si at 1.88 Å and 2 Zn at 2.10 Å, where As had 2 Si at 2.36 Å and 2 Zn at 2.45 Å.", "Formation energy, not settled: 1.77 eV with the Fermi level in mid-gap (2.64 eV at the valence-band top and 0.86 eV at the conduction-band bottom), under the conditions of growth that favour the defect most, with chemical potentials, counted from the elements at 0 K, of −0.15 eV for C and −0.23 eV for As, in equilibrium with solid ZnSiAs₂ from the Materials Project, solid Zn₃As₂ from the Materials Project, solid ZnAs₂ from the Materials Project and solid SiC from the Materials Project. These energies put the crystal 4 meV per atom above its competing phases of other formulas, which is within the functional's error, so it is taken as level with them, which narrows the chemical potentials' range or fixes them.", "At a charge of +1 at least one starting structure didn't settle, or rearranged the whole cell, and is left out.", "These further numbers aren't settled. A state at a charge of +1 isn't counted, since the whole cell rearranged. If it is counted, then by r²SCAN's own states, at +1 and −1, the uncounted state at a charge of +1 misses being stable by 1.44 eV."]}, "run_times": {"this_property": ["Our DFT code, r²SCAN single point (8 atoms, 60 k-points): 10 s on 4 vCPUs (AMD EPYC).", "Our DFT code, HSE06 single point with band energies (8 atoms, 100 k-points, bands at 3 k-points): 83 s on 16 vCPUs (AMD EPYC).", "Our DFT code, r²SCAN single point with band energies (8 atoms, 128 k-points, bands at 4 k-points): 17 s on 4 vCPUs (AMD EPYC).", "Our DFT code, r²SCAN DFPT Γ-point phonons, permittivity and Born charges with their ground state (8 atoms, 128 k-points, 432-point k-mesh for the density and further k-points of its own for the field's response): 75 s on 16 vCPUs (AMD EPYC).", "pydefect, finite-size charge corrections, 8 runs: 2 to 3 s each on 4 vCPUs (AMD EPYC), summing to 18 s.", "Its runs, timed or not, include those on the perfect crystal, and any on an element, but not those behind its hull of competing phases."]}}